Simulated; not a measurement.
{"property": "core-level binding energies and their shifts (XPS)", "surface": "α-cristobalite SiO₂(101) with 4.9 single silanols per nm²", "species": "What this step leaves on the surface.", "step": "Co-reactant's ligand exchange, on α-cristobalite SiO₂(101) with 4.9 single silanols per nm²: first Hf(NEt₂)₄ binds at O–H and loses NEt₂ as HNEt₂; and in this step NH₃ replaces the grafted group's NEt₂ with NH₂, releasing HNEt₂", "equation": "O–Hf(NEt₂)₃* + NH₃ → O–Hf(NH₂)(NEt₂)₂* + HNEt₂", "notation": "A star marks what is bound to the surface. The atoms before a grafted atom count the surface's hydrogens that its ligands have taken, and it may be bonded to more. NEt₂ is diethylamido.", "molecules": ["Hf(NEt₂)₄, tetrakis(diethylamido)hafnium", "NH₃, ammonia", "HNEt₂, diethylamine"], "structure_from": "r²SCAN+rVV10 in our DFT code relaxed it, after a search with a learned potential. Nothing here shows that the step occurs, and the product may have lower forms.", "series": ["Core levels after a step on α-cristobalite SiO₂(101) with 4.9 single silanols per nm²: first M(NEt₂)₄ binds at O–H and loses NEt₂ as HNEt₂; and in this step NH₃ replaces the grafted group's NEt₂ with NH₂, releasing HNEt₂, changing the central atom M", "Core levels after a step on α-cristobalite SiO₂(101) with 4.9 single silanols per nm²: first HfL₄ binds at O–H and loses L as HL; and in this step NH₃ replaces the grafted group's L with NH₂, releasing HL, changing the ligand L", "Core levels after a step on α-cristobalite SiO₂(101) with 4.9 single silanols per nm²: first Hf(NEt₂)₄ binds at O–H and loses NEt₂ as HNEt₂; and in this step HY replaces the grafted group's NEt₂ with Y, releasing HNEt₂, changing the molecule HY"], "slab": "The slab was cut from the bulk crystal, with two sheets of tetrahedra. Its lowest layers are held at the bulk's places, and their cut bonds are capped with H. Its top was annealed with the learned potential PET-MAD-S 1.6, and r²SCAN+rVV10 then chose among several forms. Here its cell has 64 O, 32 Si, 37 H, Hf, 8 C and 3 N in all, on 1.63 nm², which makes 0.61 of the added species per nm².", "definition": "A binding energy is the energy that takes one electron out of that atom's core shell, with the other electrons relaxed and the nuclei held, as in the main line of an X-ray photoelectron spectrum (XPS). It counts from the clean face's vacuum level, with the substrate's own lines held where they are on the clean face, as spectra are aligned in practice. A measured spectrum counts from the sample's Fermi level, and so lies several eV lower, so it's the distances between the lines here, the substrate's included, that compare with one. A shift is this line less the other, so that a positive one is a higher binding energy. Its initial-state part is the change in the depth of the shell's Kohn–Sham level without a hole, and its final-state part is the rest, which is negative where the hole is better screened. Satellites, multiplets and vibrations are left out.", "method": "Plane-wave PAW DFT in VASP 6.6.1, in r²SCAN, HSE06 and PBEsol, all on that one structure, with a cutoff of 450 eV, real-space projectors, Gaussian smearing of 0.05 eV, the Γ point, and the Coulomb kernel cut off across the vacuum. The PAW files are O, Si_GW, H, Hf_sv_GW, C and N_GW. Each energy is the difference of two self-consistent total energies, with and without the hole (ΔSCF). The hole is spherical and has no spin, and the rest of the core is frozen. The runs have no spin. The electron leaves the slab. Our own classical correction turns the thin slab, with a hole in every cell, into a thick solid with one hole. It treats the hole as a charge in a layered dielectric (after Komsa and Pasquarello, Phys. Rev. Lett. 110, 095505, 2013), whose permittivity is the slab's own answer to a field in r²SCAN. With a hole the bands' fillings are held, with few or no empty bands, so VASP's warnings of too few bands and of their order are expected. The energy is minimised until a step gains under 3 meV, or for at most 16 steps (twice, if those still gain over 30), in PBEsol from the ground state's orbitals, and then in each other functional from the last one's. That aims at the state which grows out of the ground state, though where the hole pulls an empty level down, electrons can drift into it. Charges are Bader's, from critic2, and count the hole's own. They're only a rough guide to a shift, since a hole makes its atom's basin swell, and the border between two atoms of one element moves easily. So a species' gain of Bader electrons overstates what the hole draws from the slab, most of all where its atom is bonded to the surface. A bond here is a distance within about 0.4 Å of the sum of two covalent radii.", "scale": "The calculation gives only differences, so each functional is made to match one measured line of each element, which no shift depends on: Hf 4f7/2 at 14.2 eV from the Fermi level in hafnium (as given by the X-Ray Data Booklet), with HSE06 made to match r²SCAN on HfCl4 gas instead; N 1s at 405.52 eV in NH3 gas (as given by Jana and Herbert, 2023); C 1s at 290.84 eV in CH4 gas (as given by Wang and Chong, 2025); O 1s at 539.9 eV in H2O gas (as given by Ozaki et al., 2016); Si 2p3/2 at 107.1 eV in SiH4 gas (our estimate from the 107.3 eV that Ozaki et al., 2016 give for Si 2p, which we take for the doublet's centre). ", "known_errors": "Our lab check was on OH, water and small molecules on oxides, half of them on TiO₂. r²SCAN missed 14 measured shifts between two lines of one element in one sample by 0.30 eV on average, or 11% of their mean size (HSE06 by 0.31 eV and PBEsol by 0.29 eV), and by 1.1 at most, and had the right sign in 14 of the 14 of 0.2 eV or more. It missed 4 distances between lines of unlike elements by 0.34 eV on average, or 0.16% (HSE06 by 0.26 eV and PBEsol by 0.53 eV), and by 0.5 at most. That met our own marks. It had no case like this one, with such a species on this sort of substrate, so these values' errors may be larger. A transition metal's own line in a compound is less sure: r²SCAN missed 6 measured shifts of Ti, Cr, Fe and Co between gases by 0.45 eV on average, or 18% (HSE06 by 0.30 eV). The scale of Hf is set in a metallic crystal, and carries over to other materials less well. On such scales r²SCAN's binding energies of gases were off from measurements by -0.1 to +0.1 eV for Sn, -1.2 to -0.3 eV for Ti, -1.1 to -0.3 eV for Cr, +0.3 to +0.4 eV for Fe and +0.2 to +0.9 eV for Co (at most 0.3%), and no other element was tested. A distance between such a line and another element's has that error too, and shifts between like compounds should be surer. On the molecules by which we chose the PAW files, r²SCAN's shifts differed on average from those of all-electron PySCF, whose whole core relaxes, by 0.04 eV for Hf (2%; 3 molecules; 0.25 eV in the final-state part alone), 0.04 eV for N (1%; 8 molecules; 0.02 eV in the final-state part alone), 0.05 eV for C (1%; 10 molecules; 0.03 eV in the final-state part alone), 0.03 eV for O (2%; 8 molecules; 0.05 eV in the final-state part alone) and 0.18 eV for Si (7%; 6 molecules; 0.11 eV in the final-state part alone). In tests on a few insulators and semiconductors, a line moved by 0.03 eV on average and 0.16 at most with the holes twice as far apart, at the same coverage (21 holes, in PBEsol); by 0.03 eV on average and 0.10 at most with a thicker slab (9 holes, in PBEsol); by 0.01 eV on average and 0.08 at most with a finer k-mesh (15 holes, in PBEsol); by 0.03 eV on average and 0.13 at most with a cutoff of 600 eV and exact projectors (9 holes, in r²SCAN). Between our thin slabs of one compound, the distance of the substrate's own lines from each other varies by up to about 0.4 eV (0.7 in SrTiO₃). No shift of a surface species from a free molecule was checked against measurements, and such a one also has the error of the face's vacuum level. The lines are for this coverage, and include the field of the species in the other cells. In three PBEsol tests outside metals, a quarter of the coverage moved a line by 0.14 to 0.37 eV, or 14 to 27% of the species' change to the vacuum level. A line also depends on its structure: bonds 0.02 Å shorter moved one molecule's Hf 4f by 0.22 eV.", "substrate": {"about": "Its own lines are of a hole on one atom near the clean slab's middle, which is only 4 Å under its outermost atoms, moved by their initial-state shifts to the mean of that element's atoms there.", "binding_energy_eV": {"Si 2p3/2": {"r²SCAN": 108.64, "HSE06": 108.69, "PBEsol": 108.4}, "O 1s": {"r²SCAN": 537.97, "HSE06": 537.95, "PBEsol": 537.94}}, "electronic_permittivity_in_the_slab's_middle_in_r²SCAN": 2.2, "change_of_the_vacuum_level_from_the_clean_face's_in_r²SCAN_eV": -0.48}, "lines": [{"line": "Hf 4f7/2", "atom": "Hf1", "which_is": "Hf in C8H22HfN3, bonded to 3 N, and to 2 O of the surface", "atoms_like_it_with_itself": 1, "bond_lengths_ang": {"N": [2.01, 2.04, 2.1], "surface O": [1.98, 2.51]}, "height_over_the_clean_face's_outermost_heavy_atom_ang": 1.4, "binding_energy_eV": {"r²SCAN": 20.99, "HSE06": 20.99, "PBEsol": 20.68}, "shifts": [{"from": "free Hf(NEt2)4's Hf bonded to 4 N", "eV": {"r²SCAN": 0.94, "HSE06": 0.94, "PBEsol": 0.91}, "initial-state_part_in_r²SCAN_eV": 1.22, "final-state_part_in_r²SCAN_eV": -0.28}], "in_r²SCAN": {"bader_charge_without_and_with_the_hole_e": [2.44, 2.48], "species'_gain_of_bader_electrons_with_the_hole": 0.22, "correction_for_the_hole's_images_already_included_eV": 2.26}}, {"line": "N 1s", "atom": "N2", "which_is": "N in C8H22HfN3, bonded to 2 H and Hf", "atoms_like_it_with_itself": 1, "bond_lengths_ang": {"H": [1.01, 1.01], "Hf": [2.1]}, "hydrogen_bonds": ["accepted from O, 1.68 Å from the H"], "height_over_the_clean_face's_outermost_heavy_atom_ang": 1.5, "binding_energy_eV": {"r²SCAN": 403.38, "HSE06": 403.41, "PBEsol": 403.42}, "shifts": [{"from": "free NH3's N bonded to 3 H", "eV": {"r²SCAN": -2.14, "HSE06": -2.11, "PBEsol": -2.1}, "initial-state_part_in_r²SCAN_eV": 0.15, "final-state_part_in_r²SCAN_eV": -2.29}], "in_r²SCAN": {"bader_charge_without_and_with_the_hole_e": [-1.41, -1.27], "species'_gain_of_bader_electrons_with_the_hole": 0.15, "correction_for_the_hole's_images_already_included_eV": 2.23}}, {"line": "C 1s", "atom": "C3", "which_is": "C in C8H22HfN3, bonded to 2 H, N and C", "atoms_like_it_with_itself": 4, "bond_lengths_ang": {"H": [1.09, 1.1], "N": [1.45], "C": [1.53]}, "height_over_the_clean_face's_outermost_heavy_atom_ang": 4.0, "binding_energy_eV": {"r²SCAN": 290.75, "HSE06": 290.78, "PBEsol": 290.77}, "shifts": [{"from": "free Hf(NEt2)4's C bonded to 2 H, N and C (the mean of 8 such atoms, at 290.67 eV in r²SCAN, which lie from 290.57 to 290.90)", "eV": {"r²SCAN": 0.08, "HSE06": 0.07, "PBEsol": 0.08}, "initial-state_part_in_r²SCAN_eV": 0.41, "final-state_part_in_r²SCAN_eV": -0.33}], "in_r²SCAN": {"bader_charge_without_and_with_the_hole_e": [0.42, -0.71], "species'_gain_of_bader_electrons_with_the_hole": 0.09, "range_of_the_like_atoms'_initial-state_shifts_from_this_one_eV": [0.0, 0.35], "correction_for_the_hole's_images_already_included_eV": 2.41}}, {"line": "N 1s", "atom": "N4", "which_is": "N in C8H22HfN3, bonded to 2 C and Hf", "atoms_like_it_with_itself": 2, "bond_lengths_ang": {"C": [1.45, 1.47], "Hf": [2.01]}, "height_over_the_clean_face's_outermost_heavy_atom_ang": 2.6, "binding_energy_eV": {"r²SCAN": 402.69, "HSE06": 402.75, "PBEsol": 402.89}, "shifts": [{"from": "free Hf(NEt2)4's N bonded to 2 C and Hf", "eV": {"r²SCAN": 0.15, "HSE06": 0.14, "PBEsol": 0.15}, "initial-state_part_in_r²SCAN_eV": 0.57, "final-state_part_in_r²SCAN_eV": -0.42}], "in_r²SCAN": {"bader_charge_without_and_with_the_hole_e": [-1.28, -1.2], "species'_gain_of_bader_electrons_with_the_hole": 0.12, "range_of_the_like_atoms'_initial-state_shifts_from_this_one_eV": [0.0, 0.11], "correction_for_the_hole's_images_already_included_eV": 2.31}}, {"line": "C 1s", "atom": "C5", "which_is": "C in C8H22HfN3, bonded to 3 H and C", "atoms_like_it_with_itself": 4, "bond_lengths_ang": {"H": [1.09, 1.09, 1.09], "C": [1.52]}, "height_over_the_clean_face's_outermost_heavy_atom_ang": 1.6, "binding_energy_eV": {"r²SCAN": 289.93, "HSE06": 289.94, "PBEsol": 289.9}, "shifts": [{"from": "free Hf(NEt2)4's C bonded to 3 H and C", "eV": {"r²SCAN": -0.06, "HSE06": -0.06, "PBEsol": -0.08}, "initial-state_part_in_r²SCAN_eV": 0.47, "final-state_part_in_r²SCAN_eV": -0.53}], "in_r²SCAN": {"bader_charge_without_and_with_the_hole_e": [-0.05, -1.13], "species'_gain_of_bader_electrons_with_the_hole": 0.06, "range_of_the_like_atoms'_initial-state_shifts_from_this_one_eV": [-0.22, 0.24], "correction_for_the_hole's_images_already_included_eV": 2.25}}, {"line": "O 1s", "atom": "O6", "which_is": "surface O bonded to H and Si, and to Hf of the species", "atoms_like_it_with_itself": 1, "bond_lengths_ang": {"H": [0.97], "Si": [1.65], "species Hf": [2.51]}, "height_over_the_clean_face's_outermost_heavy_atom_ang": 0.0, "binding_energy_eV": {"r²SCAN": 538.86, "HSE06": 538.87, "PBEsol": 538.75}, "shifts": [{"from": "the substrate's own line", "eV": {"r²SCAN": 0.89, "HSE06": 0.92, "PBEsol": 0.8}, "initial-state_part_in_r²SCAN_eV": 0.83, "final-state_part_in_r²SCAN_eV": 0.06}], "in_r²SCAN": {"bader_charge_without_and_with_the_hole_e": [-1.5, -0.93], "correction_for_the_hole's_images_already_included_eV": 2.14}}, {"line": "O 1s", "atom": "O7", "which_is": "surface O bonded to Si, and to Hf of the species", "atoms_like_it_with_itself": 1, "bond_lengths_ang": {"Si": [1.59], "species Hf": [1.98]}, "height_over_the_clean_face's_outermost_heavy_atom_ang": -0.3, "binding_energy_eV": {"r²SCAN": 536.37, "HSE06": 536.35, "PBEsol": 536.4}, "shifts": [{"from": "the substrate's own line", "eV": {"r²SCAN": -1.61, "HSE06": -1.6, "PBEsol": -1.54}, "initial-state_part_in_r²SCAN_eV": -0.93, "final-state_part_in_r²SCAN_eV": -0.68}], "in_r²SCAN": {"bader_charge_without_and_with_the_hole_e": [-1.49, -0.84], "correction_for_the_hole's_images_already_included_eV": 2.14}}], "agreement_of_the_functionals": {"shifts_whose_sign_they_agree_on": 5, "shifts_whose_sign_they_disagree_on": 0, "other_shifts_within_0.1_eV_of_zero_in_one_or_more": 2, "their_mean_span": "0.05 eV, or 5% of the shifts' mean size"}, "clean_face's_top_atoms'_binding_energies_in_r²SCAN_eV": ["O bonded to H and Si, 0.3 Å deep: 538.52", "O bonded to 2 Si, 1.3 Å deep: 538.13", "O bonded to 2 Si, 1.9 Å deep: 538.04", "O bonded to 2 Si, 2.9 Å deep: 537.98"], "structure": {"about": "In Å, with z along the outward normal. The atoms with lines are numbered, and the rest of the species and the slab's nearest atoms follow.", "cell_ang": [[12.857, 0.0, 0.0], [-2.052, 12.692, 0.0], [0.0, 0.0, 25.0]], "atoms": ["Hf1 0.00 0.00 0.00", "N2 0.41 2.06 0.14", "C3 -1.68 -0.55 2.60", "N4 -1.57 0.00 1.26", "C5 -0.23 -3.22 0.23", "O6 2.12 0.09 -1.35", "O7 -0.98 -0.39 -1.68", "C -3.86 -0.37 0.32", "C -2.80 0.63 0.76", "C -1.56 0.51 3.70", "H -3.46 -1.01 -0.46", "H -4.19 -1.00 1.15", "H -4.73 0.15 -0.08", "H -3.21 1.31 1.52", "H -2.54 1.27 -0.09", "H -0.90 -1.30 2.74", "H -2.64 -1.08 2.72", "H -2.32 1.28 3.60", "H -1.66 0.05 4.69", "H -0.58 0.99 3.65", "C 0.92 -2.78 1.11", "N 1.19 -1.36 0.96", "C 2.30 -0.88 1.77", "C 3.68 -1.41 1.37", "H -1.16 -2.69 0.48", "H -0.43 -4.29 0.33", "H 0.00 -3.03 -0.82", "H 0.70 -3.01 2.16", "H 1.80 -3.38 0.84", "H 2.12 -1.13 2.83", "H 2.32 0.22 1.72", "H 3.95 -1.12 0.36", "H 3.72 -2.50 1.43", "H 4.44 -1.01 2.04", "H 1.27 2.46 -0.23", "H 0.19 2.54 1.00", "H 2.48 -0.76 -1.09", "Si -1.27 -0.94 -3.14", "Si 2.50 0.75 -2.81", "H -0.79 2.79 -0.79", "H -3.79 2.88 -1.36", "O -1.54 3.25 -1.32", "O 1.20 1.62 -3.16", "O -0.44 -2.31 -3.38", "O -0.79 0.17 -4.24", "O 2.74 -0.42 -3.90", "O 2.67 -3.43 -1.69", "O 3.79 1.71 -2.69", "O -2.82 -1.35 -3.42", "H 3.59 -3.42 -1.37", "O -5.35 -1.49 -2.70", "O -1.62 -4.65 -2.71", "Si -0.56 -3.89 -3.67", "O 0.91 -4.50 -3.38", "O -4.71 2.89 -1.66", "Si -4.28 -0.72 -3.65", "O -4.16 0.85 -3.28", "O 5.88 -3.20 -1.37", "Si -0.01 1.58 -4.25", "Si 2.45 -4.10 -3.16"]}, "run_times": ["the ground state of a slab in VASP, in PBEsol and then r²SCAN and then HSE06, with its answer to a field (145 atoms): 2,465 s on 16 vCPUs (AMD EPYC).", "a core hole of a slab in VASP, in PBEsol and then r²SCAN and then HSE06, 7 runs (145 atoms): 1,346 to 1,732 s each on 16 vCPUs (AMD EPYC, Intel Xeon)."]}